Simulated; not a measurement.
{"property": "how strain changes a point defect's energies", "host": "fcc Ir", "formula": "Ir", "defect": "Si on a site of Ir", "symbol": "Si_Ir", "method": "Plane-wave PAW DFT, in a supercell of 108 sites with 6×6×6 k-points, Methfessel–Paxton smearing of 0.2 eV and the defect's own symmetry, at 0 K and without vibrations, dispersion or spin–orbit coupling. It started on that site and was rattled and relaxed, and no other site was searched. PBEsol relaxed the atoms to 0.005 eV/Å without strain, and to 0.01 at each strain of the series. r²SCAN and RPBE each moved the atoms again, without strain. Each method has its own lattice and elastic constants, and its cutoff's middle is 390 eV in PBEsol, 570 eV in r²SCAN and 390 eV in RPBE. Each relaxed cell was searched for lower electronic states of that symmetry. A strained one starts from the unstrained structure and magnetic order, so another form may come lower under strain. Dipoles come from the stress less the perfect supercell's, averaged over the defect's own symmetry.", "known_error": "On about 4×4×4 k-points the main method (PBEsol, or RPBE in Fe, Co and Ni) missed 63 measured volumes of solutes and vacancies in elemental metals by just over 25% of their mean size on average, with every clear sign right, which narrowly fails a mark that was set beforehand. It was worst in iron and for both vacancies that were checked, whose contractions came out about twice the measured ones. No compound was checked. The series' departures from straight lines depend on the k-mesh, and are unsure.", "definitions": "Strain and stress are positive in tension. The conventional cell's a lies along x and its b in the plane of x and y, and tensors are listed as xx, yy, zz, yz, xz and xy. The elastic dipole is minus the formation energy's slope in the strain, with the atoms' chemical potentials fixed. The relaxation volume is that energy's slope in the pressure, where 1 Å³ is 6.24 meV/GPa. It's the crystal's change of volume at a fixed number of sites. An atom's listed neighbours are only its nearest, and may leave out bonds that are over about a tenth longer. Under biaxial strain the crystal is a film on the named plane with a free face, and under uniaxial stress a bar along the named direction with free sides, both by linear elasticity.", "notes": [], "host_crystal": {"space_group": "Fm-3m", "a_b_c_Å": {"PBEsol": [3.83, 3.83, 3.83], "r²SCAN": [3.845, 3.845, 3.845], "RPBE": [3.886, 3.886, 3.886]}, "volume_per_atom_Å3": {"PBEsol": 14.05, "r²SCAN": 14.21, "RPBE": 14.67}, "bulk_modulus_GPa": {"PBEsol": 387, "r²SCAN": 378, "RPBE": 332}, "elastic_constants_in_PBEsol_GPa": {"C11": 649, "C12": 257, "C44": 286}}, "structure_in_PBEsol": {"point_group_within_0.04_Å": "m-3m", "in_words": "One Si has 12 Ir at 2.69 Å, and lies on a site of Ir, which in the perfect crystal has 12 neighbours at a mean 2.71 Å.", "nearest_atoms_Å": ["Si 0.00 0.00 0.00", "Ir 1.90 1.90 0.00", "Ir 1.90 0.00 1.90", "Ir 1.90 0.00 -1.90", "Ir -1.90 1.90 0.00", "Ir -1.90 -1.90 0.00", "Ir 0.00 -1.90 -1.90", "Ir -1.90 0.00 1.90", "Ir 0.00 1.90 1.90", "Ir 0.00 -1.90 1.90", "Ir 1.90 -1.90 0.00", "Ir -1.90 0.00 -1.90", "Ir 0.00 1.90 -1.90"]}, "Bader_charges_and_volumes_in_PBEsol": "Si +1.02 e and 9.5 Å³", "elastic_dipole_eV": {"PBEsol": [-3.8, -3.8, -3.8, 0.0, 0.0, 0.0], "r²SCAN": [-4.1, -4.1, -4.1, 0.0, 0.0, 0.0], "RPBE": [-3.6, -3.6, -3.6, 0.0, 0.0, 0.0]}, "relaxation_volume_Å3": {"PBEsol": -1.6, "r²SCAN": -1.8, "RPBE": -1.7}, "slopes_of_the_formation_energy": {"meV_per_%_of_biaxial_strain": {"(1 1 1)": {"PBEsol": 56, "r²SCAN": 61, "RPBE": 54}}, "meV_per_%_of_strain_under_uniaxial_stress": {"[1 0 0]": {"PBEsol": 16, "r²SCAN": 18, "RPBE": 16}}}, "agreement_of_the_methods": "Each of the defect's volumes and slopes has 3 methods. Of the 3 that aren't close to zero, they agree on every sign, and their range is a median 12% of the largest size.", "series_in_PBEsol": {"hydrostatic_pressure": {"volume_change_%": [-1.5, 0.0, 1.5], "pressure_GPa": [6.04, 0.0, -5.57], "defect": {"change_in_formation_energy_meV": [-61, 0, 53], "mean_distance_from_Si_to_its_12_nearest_Ir_Å": [2.675, 2.69, 2.705]}}, "biaxial_strain_on_(1 1 1)": {"strain_%": [-2.0, -1.0, 0.0, 1.0, 2.0], "stress_GPa": [-19.63, -9.21, 0.0, 8.11, 15.22], "volume_change_per_unit_strain": 1.49, "defect": {"change_in_formation_energy_meV": [-173, -71, 0, 41, 51], "mean_distance_from_Si_to_its_12_nearest_Ir_Å": [2.662, 2.676, 2.69, 2.705, 2.721]}}, "uniaxial_stress_along_[1 0 0]": {"strain_%": [-1.0, 0.0, 1.0], "stress_GPa": [-5.1, 0.0, 4.96], "volume_change_per_unit_strain": 0.43, "defect": {"change_in_formation_energy_meV": [-26, 0, 7], "mean_distance_from_Si_to_its_12_nearest_Ir_Å": [2.686, 2.69, 2.694]}}}, "run_times": ["PBEsol relaxation, in the DFT code (108 atoms): 42 s on 32 vCPUs (AMD EPYC).", "PBEsol relaxation and search for lower states of the perfect supercell, in the DFT code (108 atoms): 84 s on 32 vCPUs (AMD EPYC).", "PBEsol relaxation and search for lower states, in the DFT code (108 atoms): 223 s on 32 vCPUs (AMD EPYC).", "PBEsol relaxations and searches for lower states under strain of the perfect supercell, in the DFT code, 3 runs (108 atoms): 140 to 717 s each on 32 vCPUs (AMD EPYC).", "PBEsol relaxations and searches for lower states under strain, in the DFT code, 3 runs (108 atoms): 481 to 961 s each on 32 vCPUs (AMD EPYC).", "r²SCAN relaxation and search for lower states of the perfect supercell, in the DFT code (108 atoms): 157 s on 32 vCPUs (AMD EPYC).", "r²SCAN relaxation and search for lower states, in the DFT code (108 atoms): 652 s on 32 vCPUs (AMD EPYC).", "RPBE relaxation and search for lower states of the perfect supercell, in the DFT code (108 atoms): 80 s on 32 vCPUs (AMD EPYC).", "RPBE relaxation and search for lower states, in the DFT code (108 atoms): 300 s on 32 vCPUs (AMD EPYC)."]}